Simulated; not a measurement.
{"formula": "YbNiH3", "space_group": "Pm-3m", "property": "relaxed structure and formation energy", "method": {"name": "r²SCAN", "program": "dft", "known_error": "On compounds other than oxides and halides in our tests, it missed measured formation enthalpies by 0.06 eV per atom and volumes by 1.6% on average."}, "notes": ["A learned potential took the relaxation's first steps, and DFT finished it. No distortion of lower symmetry was looked for, except any that an order of spins or orbitals brings, so the crystal may be unstable against one.", "The hull is built from a list of measured and predicted phases of these elements, in the same method. Most of those were relaxed by a learned potential and then loosely by DFT, which in a few left the potential's cell as it was.", "In our tests the cohesive energies of 22 transition metals missed by 0.4 eV per atom on average, and a compound carries its elements' errors in proportion.", "The states at the Fermi level are averaged over about 0.1 eV.", "The formation energy leaves out zero-point energy, which matters with so much hydrogen.", "The formation energy is relative to fcc Yb, ferromagnetic fcc Ni and H₂ molecules.", "Our list of phases has no other structure of this formula, so none was compared.", "r²SCAN binds trivalent Yb too weakly, by about 0.6 eV for each Yb atom beyond its usual error, and divalent YbCl₂ by 0.4, in our tests against measurement. It also puts Yb's filled 4f levels too high, which narrows the gap of a compound of divalent Yb or closes it."], "values": {"formation_energy_eV_per_atom": -0.545, "energy_above_hull_meV_per_atom": 13, "cohesive_energy_eV_per_atom": 3.28, "band_gap_eV": 0.0, "states_at_fermi_level_per_eV_per_atom": 0.43, "unenhanced_sommerfeld_coefficient_mJ_per_K2_per_mol_of_atoms": 1.03, "density_g_per_cm3": 9.2, "volume_Å3_per_atom": 8.48, "magnetic_order": "none", "formation_energy_with_spin_orbit_eV_per_atom": -0.544, "band_gap_with_spin_orbit_eV": 0.0, "states_at_fermi_level_with_spin_orbit_per_eV_per_atom": null, "dimensions_of_bonding": 3, "is_polar": false, "nearest_neighbours_Å": {"Ni–H": 1.74, "Yb–H": 2.47}, "neighbours": {"Yb": "12 H at 2.47 Å, 8 Ni at 3.02 Å and 6 Yb at 3.49 Å [YbH₁₂ cuboctahedron]", "Ni": "6 H at 1.74 Å and 8 Yb at 3.02 Å [NiH₆ octahedron]", "H": "2 Ni at 1.74 Å (180° apart) and 4 Yb at 2.47 Å"}, "shortest_distances_of_other_pairs_Å": {"Ni–Ni": 3.49}, "lowest_mixture_of_other_formulas": [{"formula": "Yb2NiH6", "space_group": "I4/mmm", "share_of_atoms": 0.9, "formation_energy_eV_per_atom": -0.619, "structure_is_by_analogy": true}, {"formula": "Ni", "share_of_atoms": 0.1}], "energy_above_that_mixture_meV_per_atom": 13}, "structure": {"cell": {"a": 3.487}, "sites": [["Yb", "1a", 0, 0, 0], ["Ni", "1b", 0.5, 0.5, 0.5], ["H", "3c", 0, 0.5, 0.5]], "relaxed_in": "r²SCAN", "before_relaxation": {"source": "a calculated one from the Materials Project", "space_group": "Pm-3m", "cell": {"a": 3.47}, "sites": [["Yb", "1a", 0, 0, 0], ["Ni", "1b", 0.5, 0.5, 0.5], ["H", "3c", 0, 0.5, 0.5]]}}, "notes_on_the_results": {"notes": ["The values with spin–orbit coupling rest on a further run, with no atom moved. All the others leave it out. The states vary steeply with energy near the Fermi level, so their average can be far from the density at that level itself.", "Through its 12 H, Yb shares faces with 6 Yb and 8 Ni, and corners with 12 Yb. Through its 6 H, Ni shares faces with 8 Yb, and corners with 6 Ni (Ni–H–Ni 180°).", "The relaxed crystal is itself among the listed phases, one from the Materials Project, and the Materials Project or the COD lists a sample in its space group.", "No lower state came from starting with parallel or opposed spins. The first, coarse run had moments, which died in the relaxation."]}, "run_times": {"relaxation_and_ground_state": ["r²SCAN single point, 10 runs: from 2 s (5 atoms, 686 k-points, light settings) to 25 s (10 atoms, 432 k-points, spin-polarised, light settings) on 4 vCPUs (AMD EPYC), summing to 90 s.", "r²SCAN relaxation, 2 runs (5 atoms, 11×11×11 k-mesh, spin-polarised, 7 steps): 43 to 50 s each on 4 vCPUs (AMD EPYC).", "r²SCAN single point with band energies (5 atoms, 11×11×11 k-mesh, bands at 176 k-points): 6 s on 4 vCPUs (AMD EPYC).", "r²SCAN single point with density of states (5 atoms, 500 k-points, 4,000-point k-mesh for the density of states): 5 s on 4 vCPUs (AMD EPYC).", "r²SCAN+SOC single point with density of states (5 atoms, 500 k-points, 4,000-point k-mesh for the density of states): 10 s on 16 vCPUs (AMD EPYC).", "Together these used 16 vCPU-minutes."]}}